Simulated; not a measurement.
{"formula": "Tl3AsS4", "space_group": "Pnma", "property": "phonon spectrum", "method": {"name": "harmonic phonons by finite displacements in r²SCAN+rVV10", "program": "The DFT code for the forces and phonopy 4.13 for the interpolation, with our own scripts for the force constants and sums", "known_error": "In our tests of r²SCAN on insulators without moments, the highest optical frequency at Γ, without any longitudinal shift, was typically 1.3% from the measured one (91 crystals) and the entropy at 298 K 1.2% (62), with nine in ten within about 6 and 4%, but one soft polar mode was 30% too low."}, "notes": ["The force constants are from frozen waves at 8 distinct wavevectors, on a superlattice that is at least 17 Å across.", "The LO–TO splitting is from Born charges and ε∞ found by perturbation theory with r²SCAN.", "The optical frequencies at Γ are without the shift of the longitudinal modes.", "The sums over the modes are given whether or not the crystal survives to each temperature, and leave out anharmonicity and thermal expansion.", "An instability between the calculated wavevectors could be missed, as could a weak one to a uniform strain.", "The Debye temperature is that of a Debye spectrum with the same mean frequency, and can lie far from the usual one, which rests on the sound waves.", "The dispersion's lines are in the reciprocal axes of the conventional cell, and run from Γ up to the wave that doubles the primitive cell. A point with * is interpolated, which is least sure for the lowest branches, and can make a real mode imaginary. At ζ = 0 the longitudinal modes have their shift for that direction. Only the lowest and the highest modes are listed, and … stands for the rest.", "Wavevectors q are in the reciprocal axes of the conventional cell.", "The vibrations are calculated without spin–orbit coupling, which can shift them with such heavy atoms.", "The remaining notes are on the crystal's structure and ground state.", "The gap in r²SCAN+rVV10 is typically 20 to 30% too narrow, by our tests."], "values": {"has_imaginary_modes": false, "highest_frequency_cm-1": 414, "optical_frequencies_at_gamma_cm-1": [19, 20, 24, 26, 28, 28, 30, 31, 32, 34, 34, 35, 36, 37, 40, 40, 41, 41, 42, 43, 45, 45, 45, 45, 46, 48, 48, 49, 49, 53, 56, 60, 67, 71, 75, 78, 78, 80, 89, 89, 89, 92, 92, 95, 100, 103, 105, 108, 112, 117, 120, 120, 122, 123, 124, 125, 130, 159, 170, 178, 180, 180, 182, 184, 185, 195, 197, 198, 198, 199, 201, 208, 214, 214, 215, 225, 227, 366, 366, 367, 367, 380, 381, 384, 385, 398, 399, 400, 400, 400, 404, 405, 410], "highest_longitudinal_frequency_at_gamma_cm-1": 414, "frequencies_at_zone_boundary_cm-1": {"q = (0, 1/2, 0)": [13, 13, 18, 18, 22, 22, 28, 28, 29, 29, 33, 33, 34, 34, 36, 36, 36, 36, 41, 41, 42, 42, 44, 44, 45, 45, 46, 46, 47, 47, 50, 50, 57, 57, 57, 57, 76, 76, 78, 78, 87, 87, 89, 89, 97, 97, 98, 98, 106, 106, 112, 112, 117, 117, 121, 121, 122, 122, 128, 128, 169, 169, 170, 170, 185, 185, 187, 187, 195, 195, 198, 198, 204, 204, 214, 214, 220, 220, 226, 226, 366, 366, 366, 366, 382, 382, 383, 383, 399, 399, 400, 400, 405, 405, 412, 412], "q = (0, 0, 1/2)": [15, 15, 21, 21, 21, 21, 29, 29, 34, 34, 34, 34, 35, 35, 37, 37, 37, 37, 39, 39, 42, 42, 44, 44, 44, 44, 46, 46, 49, 49, 49, 49, 52, 52, 65, 65, 73, 73, 83, 83, 85, 85, 89, 89, 91, 91, 101, 101, 104, 104, 110, 110, 120, 120, 123, 123, 124, 124, 130, 130, 170, 170, 176, 176, 177, 177, 185, 185, 198, 198, 199, 199, 204, 204, 214, 214, 219, 219, 221, 221, 366, 366, 367, 367, 383, 383, 393, 393, 398, 398, 399, 399, 401, 401, 406, 406], "q = (1/2, 0, 0)": [17, 17, 22, 22, 22, 22, 26, 26, 32, 32, 33, 33, 34, 34, 35, 35, 39, 39, 41, 41, 43, 43, 44, 44, 46, 46, 46, 46, 50, 50, 50, 50, 51, 51, 64, 64, 72, 72, 81, 81, 84, 84, 86, 86, 96, 96, 103, 103, 107, 107, 108, 108, 116, 116, 119, 119, 124, 124, 129, 129, 162, 162, 180, 180, 184, 184, 188, 188, 193, 193, 202, 202, 205, 205, 214, 214, 216, 216, 225, 225, 366, 366, 367, 367, 381, 381, 384, 384, 400, 400, 400, 400, 406, 406, 411, 411], "q = (1/2, 0, 1/2)": [19, 19, 21, 21, 27, 27, 30, 30, 30, 30, 33, 33, 36, 36, 38, 38, 38, 38, 40, 40, 41, 41, 43, 43, 47, 47, 49, 49, 50, 50, 50, 50, 53, 53, 64, 64, 74, 74, 79, 79, 82, 82, 83, 83, 99, 99, 100, 100, 102, 102, 110, 110, 117, 117, 122, 122, 124, 124, 131, 131, 166, 166, 181, 181, 182, 182, 185, 185, 196, 196, 201, 201, 205, 205, 213, 213, 220, 220, 220, 220, 366, 366, 367, 367, 384, 384, 385, 385, 400, 400, 400, 400, 406, 406, 407, 407], "q = (1/2, 1/2, 1/2)": [19, 19, 19, 19, 29, 29, 29, 29, 31, 31, 31, 31, 35, 35, 35, 35, 40, 40, 40, 40, 42, 42, 42, 42, 46, 46, 46, 46, 51, 51, 51, 51, 60, 60, 60, 60, 78, 78, 78, 78, 82, 82, 82, 82, 98, 98, 98, 98, 109, 109, 109, 109, 118, 118, 118, 118, 129, 129, 129, 129, 169, 169, 169, 169, 187, 187, 187, 187, 200, 200, 200, 200, 206, 206, 206, 206, 221, 221, 221, 221, 366, 366, 366, 366, 384, 384, 384, 384, 399, 399, 399, 399, 408, 408, 408, 408], "q = (0, 1/2, 1/2)": [20, 20, 20, 20, 24, 24, 27, 27, 29, 29, 32, 32, 36, 36, 37, 37, 38, 38, 41, 41, 42, 42, 43, 43, 46, 46, 48, 48, 49, 49, 51, 51, 53, 53, 59, 59, 76, 76, 76, 76, 84, 84, 92, 92, 95, 95, 98, 98, 107, 107, 110, 110, 116, 116, 123, 123, 127, 127, 129, 129, 166, 166, 175, 175, 180, 180, 188, 188, 194, 194, 203, 203, 207, 207, 215, 215, 216, 216, 221, 221, 366, 366, 367, 367, 382, 382, 388, 388, 399, 399, 399, 399, 405, 405, 407, 407], "q = (1/2, 1/2, 0)": [20, 20, 20, 20, 25, 25, 25, 25, 28, 28, 28, 28, 37, 37, 37, 37, 39, 39, 39, 39, 45, 45, 45, 45, 48, 48, 48, 48, 49, 49, 49, 49, 57, 57, 57, 57, 78, 78, 78, 78, 83, 83, 83, 83, 97, 97, 97, 97, 111, 111, 111, 111, 116, 116, 116, 116, 127, 127, 127, 127, 170, 170, 170, 170, 184, 184, 184, 184, 201, 201, 201, 201, 206, 206, 206, 206, 222, 222, 222, 222, 366, 366, 366, 366, 382, 382, 382, 382, 399, 399, 399, 399, 409, 409, 409, 409]}, "dispersion_cm-1": {"(ζ, 0, 0)": {"ζ = 0": [0, 0, 0, 19, 20, 24, 26, 28, 28, 30, 31, 32, 34, 34, 35, 36, 37, "…", 400, 404, 405, 410, 414], "ζ = 1/4*": [11, 12, 19, 21, 21, 22, 26, 27, 30, 30, 31, 33, 35, 35, 35, "…", 400, 405, 407, 409, 413], "ζ = 1/2": [17, 17, 22, 22, 22, 22, 26, 26, 32, 32, 33, 33, 34, 34, 35, 35, 39, 39, 41, 41, 43, 43, 44, 44, 46, 46, 47, 47, 50, 50, "…", 384, 384, 400, 400, 400, 400, 407, 407, 411, 411]}, "(0, ζ, 0)": {"ζ = 0": [0, 0, 0, 19, 20, 24, 28, 28, 29, 30, 31, 32, 34, 34, 35, 36, 37, "…", 400, 404, 405, 410, 414], "ζ = 1/4*": [5, 10, 17, 19, 21, 24, 25, 25, 27, 32, 32, 33, 34, 34, 35, 36, "…", 400, 404, 405, 410, 413], "ζ = 1/2": [13, 13, 18, 18, 22, 22, 28, 28, 29, 29, 33, 33, 34, 34, 36, 36, 36, 36, 41, 41, 42, 42, 44, 44, 45, 45, 46, 46, 47, 47, "…", 383, 383, 399, 399, 400, 400, 405, 405, 412, 412]}, "(0, 0, ζ)": {"ζ = 0": [0, 0, 0, 19, 20, 24, 26, 28, 28, 30, 31, 33, 34, 34, 35, 36, 37, "…", 400, 400, 404, 405, 410], "ζ = 1/4*": [6, 11, 19, 20, 22, 22, 26, 28, 31, 32, 32, 33, 34, 35, 36, "…", 400, 400, 404, 404, 408], "ζ = 1/2": [15, 15, 21, 21, 21, 21, 29, 29, 34, 34, 34, 34, 35, 35, 37, 37, 37, 37, 39, 39, 42, 42, 43, 43, 44, 44, 46, 46, 49, 49, 49, 49, "…", 393, 393, 398, 398, 399, 399, 401, 401, 406, 406]}}, "density_of_states": {"bin_width_cm-1": 25, "percent_of_modes": [6, 26, 7, 11, 10, 3, 3, 8, 10, 0, 0, 0, 0, 0, 4, 8, 4]}, "mean_frequency_cm-1": 146, "mean_frequency_by_element_cm-1": {"Tl": 44, "As": 219, "S": 204}, "debye_temperature_of_the_mean_frequency_K": 280, "widest_gap_cm-1": 136, "branch_groups": [{"branches": 60, "range_cm-1": [0, 131], "kinetic_energy_percent": {"Tl": 60, "S": 31}}, {"branches": 20, "range_cm-1": [159, 230], "kinetic_energy_percent": {"S": 88, "As": 11}}, {"branches": 4, "range_cm-1": [366, 367], "kinetic_energy_percent": {"S": 96}}, {"branches": 12, "range_cm-1": [380, 414], "kinetic_energy_percent": {"S": 65, "As": 35}}], "zero_point_energy_meV_per_atom": 27.1, "vibrational_free_energy_meV_per_atom": {"50 K": 25, "100 K": 16, "200 K": -14, "298 K": -54, "600 K": -222, "1000 K": -503}, "vibrational_entropy_J_per_K_mol_atoms": {"50 K": 11.0, "100 K": 21.4, "200 K": 35.2, "298 K": 44.2, "600 K": 61.1, "1000 K": 73.7}, "isochoric_heat_capacity_J_per_K_mol_atoms": {"50 K": 12.2, "100 K": 17.6, "200 K": 21.9, "298 K": 23.4, "600 K": 24.5, "1000 K": 24.8}, "isochoric_specific_heat_at_298_K_J_per_g_K": 0.229, "mean_on_site_force_constant_N_per_m": {"Tl": 29, "As": 301, "S": 103}, "rms_displacement_along_one_axis_at_298_K_Å": {"Tl": 0.182, "As": 0.131, "S": 0.159}, "rms_displacement_along_one_axis_at_0_K_Å": {"Tl": 0.048, "As": 0.044, "S": 0.062}, "rms_displacement_by_axis_at_298_K_Å": {"Tl": {"a": 0.168, "b": 0.201, "c": 0.175}, "As": {"a": 0.119, "b": 0.146, "c": 0.126}, "S": {"a": 0.147, "b": 0.171, "c": 0.157}}}, "structure": {"cell": {"a": 8.889, "b": 10.781, "c": 9.083}, "sites": [["Tl", "4c", 0.1121, 0.25, 0.1098], ["Tl", "8d", 0.0633, 0.5485, 0.3045], ["As", "4c", 0.2187, 0.25, 0.5271], ["S", "4c", 0.1936, 0.25, 0.7674], ["S", "4c", 0.494, 0.25, 0.0674], ["S", "8d", 0.1565, 0.5854, 0.9644]], "relaxed_in": "r²SCAN+rVV10", "starting_structure": "a measured one from the Crystallography Open Database"}, "ground_state": {"method": "r²SCAN+rVV10", "program": "dft", "energy_above_hull_meV_per_atom": 0, "magnetic_order": "none"}, "notes_on_the_results": {"notes": ["The zone's boundary is listed only where a wave doubles the cell. The softest mode there has 75% of its kinetic energy on Tl and 16% on S, and moves the atoms mostly along c."]}, "run_times": {"this_property": ["r²SCAN+rVV10 single point, 119 runs: from 31 s (32 atoms, 32 k-points) to 2.8 min (64 atoms, 16 k-points) on 16 vCPUs (Intel Xeon), summing to 2.7 h.", "r²SCAN DFPT permittivity and Born charges with their ground state (32 atoms, 3×3×3 k-mesh, further k-points of its own for the field's response): 83 s on 16 vCPUs (AMD EPYC).", "phonopy, phonon spectrum and thermal properties from given force constants (32 atoms): 11 s on 4 vCPUs (Intel Xeon).", "phonopy, phonon density of states from given force constants (32 atoms): 2 s on 4 vCPUs (Intel Xeon).", "phonopy, phonon dispersion from given force constants (32 atoms): 2 s on 4 vCPUs (Intel Xeon).", "Together these used 44 vCPU-hours."]}}